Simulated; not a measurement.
{"formula": "Sr2In3", "space_group": "Cmce", "property": "optical response and colour of a metal", "method": {"name": "r²SCAN", "program": "dft", "known_error": "In our tests on 21 metals, its reflectance near 633 nm missed the measured one by 4 percentage points in the median, but by 19 to 28 in copper, TiN and AuAl₂, and in an earlier test by 38 in VN."}, "notes": ["The spectrum is that of independent particles, without local fields or spin–orbit coupling. The free electrons' damping isn't calculated, but taken as 0.1 eV. The transitions between bands are smeared by 0.1 eV, and their lifetimes, which would smooth peaks and dips, are left out.", "A reflectance is a flat surface's at normal incidence, and the colour is that of its mirror reflection in daylight. They and ε are means over polarisations. The film is free-standing and has that mean ε, and the sunlight is AM1.5G. The sphere is far smaller than the wavelength, and a value for a range is a mean over photon energy.", "The lowest plasmon is taken as the first energy at which ε₁ rises through zero with an ε₂ under 2, or under 5 if that zero is sharp. The strongest peak of energy loss can lie far higher. Over 8 eV ε₁ often grazes zero, so the plasmon can be many eV wide, and another zero could have counted. Its energy hasn't been tested against measurement."], "caution": "The crystal's structure or ground state is in some doubt; see the notes after the results.", "values": {"unscreened_plasma_energy_of_free_electrons_eV": 3.3, "least_unscreened_plasma_energy_over_polarisations_eV": 2.09, "polarisation_of_plasmon_and_onset": "along a", "lowest_plasmon_eV": 10.27, "interband_onset_eV": null, "reflectance_percent": {"450 nm": 58, "550 nm": 60, "633 nm": 61, "650 nm": 60}, "permittivity_at_633_nm": {"ε1": -5.0, "ε2": 18}, "interband_ε2": {"0.5 eV": 53, "0.75 eV": 49, "1 eV": 28, "1.25 eV": 22, "1.5 eV": 23, "2 eV": 18, "3 eV": 8.4, "5 eV": 4.1}, "plasmonic_quality_−ε1/ε2_at_633_nm": 0.28, "colour_CIELAB": {"L*": 82, "a*": 0, "b*": 3, "C*": 3}, "sunlight_absorbed_by_an_opaque_piece_percent": 39, "daylight_through_a_10_nm_film_percent": 29, "width_of_hyperbolic_range_eV": 0.0, "absorption_of_a_small_sphere_in_water_um2_per_um3": {"400 to 700 nm": 20, "700 to 1350 nm": 4.6}, "mean_interband_ε2_from_800_to_2500_nm": 34}, "structure": {"cell": {"a": 6.329, "b": 11.741, "c": 8.771}, "sites": [["Sr", "8f", 0, 0.1549, 0.398], ["In", "4a", 0, 0, 0], ["In", "8e", 0.25, 0.3911, 0.25]], "relaxed_in": "r²SCAN", "starting_structure": "a calculated one from the Alexandria database"}, "ground_state": {"method": "r²SCAN", "program": "dft", "energy_above_hull_meV_per_atom": 83, "magnetic_order": "none"}, "notes_on_the_results": {"notes": ["The free electrons' plasma energy is 3.30 eV (4.4 along a, 2.1 along b and 3.0 along c). The plasmon is given for light polarised along a, where the crystal conducts best. With the transitions between bands, the lowest plasmon lies at 10.27 eV, where that polarisation's ε₁ rises through zero and ε₂, with the free electrons' part, is 0.24.", "For light polarised along a, the ε₂ of the transitions between bands is already over 1 at 0.3 eV, the lowest energy that is looked at, so no onset is given. A clear window, in which it stays under 1 just above the plasmon, is looked for only where the plasmon lies under 5 eV.", "At 633 nm, by axis, ε is −15 + 14i along a, 6.0 + 19i along b and −6.5 + 21i along c. Depending on the polarisation, it reflects 73% along a, 49% along b and 61% along c, a contrast of 24 points.", "The absorption of a small sphere of it in water has no strong, clear peak between 0.5 and 5 eV, but rises to 137 μm² per μm³ by 5 eV. The sphere's plasmon needs ε₁ near −3.5 and a small ε₂.", "From 0.48 eV to 2.42 eV, ε₁ is negative for one polarisation and positive for another, and that is the widest of several such stretches. But to count as hyperbolic it has to be larger in size than ε₂ in both, and no such range is 0.05 eV wide. Within that stretch it comes nearest at 1.32 eV, where ε is −24 + 24i along a, 12 + 14i along b and −0.35 + 30i along c.", "The remaining notes are on the crystal's structure and ground state.", "Another structure of this formula, one from Alexandria in space group Fdd2, lies 37 meV per atom below the crystal."]}, "run_times": {"this_property": ["r²SCAN single point with independent-particle optics (10 atoms, 192 k-points, 96-point k-mesh for the optics, 169 bands, k·p interpolation between the k-points): 4.9 min on 4 vCPUs (Intel Xeon)."]}}